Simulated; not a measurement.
{"formula": "Mg3Pd2CuIn3", "space_group": "P-62m", "property": "electric field gradients and quadrupole couplings", "method": {"name": "r²SCAN", "program": "our DFT code", "known_error": "In our tests on 74 crystals, 83 quadrupole couplings of various elements lay typically 10% from the measured ones, and within 25% four times in five, though small ones can be far off."}, "notes": ["The gradients are for atoms at rest. Vzz is the tensor's principal value of largest size. A coupling is the size of eQVzz/h, for the isotope's tabulated quadrupole moment Q (Stone, IAEA, INDC(NDS)-0833, 2021).", "Spin–orbit coupling is left out, which can move the gradients at and beside In. In our tests it moved some heavy elements' by next to nothing, and Bi's in Bi₂Se₃ by over half.", "The gradient at Pd is what is left of large parts that cancel. In our repeats of gradients over 0.3 × 10²¹ V/m² that passed our other checks, our DFT code's and VASP's sizes differed by over a quarter at 3 of 36 sites of Pd and 12 of 55 of Pt."], "caution": "Some of these results are doubtful; see the notes after them.", "values": {"sites": {"Mg": {"Vzz_1e21_V_per_m2": 0.8, "asymmetry": 0.84, "isotope": "25Mg", "quadrupole_coupling_size_MHz": 3.85, "highest_NQR_line_MHz": 1.04}, "Pd": {"Vzz_1e21_V_per_m2": 0.82, "asymmetry": 0.0, "isotope": "105Pd", "quadrupole_coupling_size_MHz": 13.0, "highest_NQR_line_MHz": 3.91}, "Cu": {"Vzz_1e21_V_per_m2": 2.29, "asymmetry": 0.0, "Vzz_axis": "along c", "isotope": "63Cu", "quadrupole_coupling_size_MHz": 12.2, "highest_NQR_line_MHz": 6.09}, "In": {"Vzz_1e21_V_per_m2": 8.43, "asymmetry": 0.4, "isotope": "115In", "quadrupole_coupling_size_MHz": 157, "highest_NQR_line_MHz": 25.9}}}, "structure": {"cell": {"a": 7.708, "c": 3.196}, "sites": [["Mg", "3f", 0.3877, 0, 0], ["Pd", "2d", "1/3", "2/3", 0.5], ["Cu", "1a", 0, 0, 0], ["In", "3g", 0.7181, 0, 0.5]], "relaxed_in": "r²SCAN", "starting_structure": "a calculated one from the Alexandria database"}, "ground_state": {"method": "r²SCAN", "program": "our DFT code", "energy_above_hull_meV_per_atom": 20, "magnetic_order": "none"}, "notes_on_the_results": {"notes": ["By Löwdin's projections, Cu's d orbitals hold 9.76 electrons, and dxy + dx²−y² − (dxz + dyz)/2 − dz² is +0.01, with z along the axis of Vzz. These counts move charge from anions to cations, so they compare only between sites with like neighbours, and to about 0.03 electron. A positive imbalance makes Vzz more positive, but uneven p orbitals, which aren't counted, often outweigh it.", "At Mg, Pd and In, a coarser mesh of k-points may change the gradient by up to a quarter, or by 0.04 × 10²¹ V/m² where it is small.", "Where the asymmetry is near 1, Vzz's sign and axis say little."]}, "run_times": {"this_property": ["Our DFT code, r²SCAN single point with electric field gradients (9 atoms, 3,146 k-points): 23 s on 16 vCPUs (AMD EPYC).", "Our DFT code, r²SCAN single point with electric field gradients (9 atoms, 1,620 k-points): 37 s on 4 vCPUs (AMD EPYC).", "Our DFT code, r²SCAN single point (9 atoms, 735 k-points): 35 s on 4 vCPUs (AMD EPYC).", "Together these used 11 vCPU-minutes."]}}